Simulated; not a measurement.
{"step": "(CH3)3CNH2* → CH3C(CH2)(CH3)NH2* + H*", "covered_by": "cod*, 2 in the cell, or 1.3 a nm²", "abbreviations": {"cod": "1,5-cyclooctadiene, C8H12"}, "face": "Ru(0001)", "about": "Part of a network of reactions for the thermal atomic layer deposition of Ru on itself. The slab was cut from the crystal at rev-vdW-DF2's lattice (a = 2.711, c = 4.276 Å), and is 6.4 Å thick, with its lowest 50% of atoms held. In rev-vdW-DF2's tests of this slab with Cl, CO and an adatom, a finer k-mesh than the energies' moved an energy of adsorption by up to 0.01 eV (0.5%), a wider cell (where the site was the same) by 0.01 eV (0.6%), and more held layers by 0.07 eV (3.3%), where the percentages are of those energies' mean size.", "method": "Plane-wave PAW DFT in our DFT code. rev-vdW-DF2 made the structures and vibrations, from starts that learned potentials proposed, and r²SCAN+rVV10, optB88-vdW and RPBE are single points on those structures. optB88-vdW is close kin to rev-vdW-DF2, so their agreement shows little. RPBE has no dispersion, so it binds large fragments too weakly, to the slab and to each other. A star marks what is adsorbed. Energies are electronic, with no zero-point energy unless they say so. PET-MAD ran with D3 dispersion. The slab is Ru100, with its lowest 50 atoms held, in a cell of 1.59 nm² by 25 Å, with a dipole correction. Its k-mesh is 2×2 shifted for structures and 3×3 shifted for energies, which are extrapolated from a Gaussian smearing of 0.2 eV. Each energy had a search for lower electronic states. rev-vdW-DF2's also tested for a magnet, and the other methods have spin only where it found one. In a bond or a structure the slab's atoms are marked (s) and the layer's (l), and z is from the slab's highest atom under the layer alone. Atoms count as bonded within 1.22 times the sum of their covalent radii plus 0.1 Å, and hollows of different stacking aren't told apart. Wavenumbers are with the slab held still, so by the reduced mass the stretch of a bond to one of its atoms is too low, by up to about half where that atom is much the lighter. The layer is held still too, so the stretch of a heavy atom's bond to one of its light atoms can be several times too low. The layer's copies are spectators, and whatever the equation names is added to them. Every structure has that same count, which stay whole on the slab but are arranged anew, and its energy is taken against the layer alone, as its own search arranged it, which needn't be the lowest way. What is added can squeeze the spectators into the rest of a small cell, which can cost more than on a wide face at this coverage. Only a metal atom that is added, bare or in a complex, may bond to spectators, and not if one of its ligands is their like. Any other bond to one counts as another species, and so as another step. Whether such a layer would form, or last at a process's temperature, isn't tested here. Each reactant and product is at its lowest found, in a cell of its own with the whole layer.", "the_layer_alone_in_rev-vdW-DF2": {"copies_by_their_bonds": {"C to 2 Ru (×4); H to 1 Ru (×4)": 1, "C to 1 Ru (×4); H to 1 Ru (×2)": 1}}, "search": "The learned potential PET-MAD began 18 scans and 40 guesses with the bonds half made, tried tops in 64 further arrangements of the spectators, and refined the lowest. DFT tried 3 of its lowest paths, and a lower one may exist. Moves between sites, of the spectators too, are taken to be faster than the step.", "known_errors": ["Against 15 barriers of small molecules on Ru, Rh, Ir and NiAl, derived from measurements (three are those of functionals that match molecular beams, one of them RPBE), the mean absolute error was 0.41 eV (46% of the mean size) in rev-vdW-DF2, 0.50 (55%) in r²SCAN+rVV10, 0.35 (39%) in optB88-vdW and 0.16 (18%) in RPBE. On average rev-vdW-DF2 put the 7 from the gas 0.56 eV (77%) too low, the 5 splittings on the surface 0.29 eV (31%) too low and the 3 recombinations 0.28 eV (22%) too high. In rev-vdW-DF2, 29 differences between them of over 0.2 eV (0.87 on average) were 58% off, and 86% had the right sign. So rev-vdW-DF2 missed our pass mark (0.2 eV and 25%, with differences under 50% off and 85% right in sign). RPBE met it. Trends between faces are barely tested. No measured case had a halogen, a precursor or a large ligand, or was on Mo or a silicide.", "That check is of clean faces. Among spectators only two values were checked, water's binding among O on Ru and CO's barrier to burning among O on Rh (with 0.44 of a layer, against the measured 0.5), and the mean absolute error was 0.18 eV (20% of the mean size) in rev-vdW-DF2, 0.33 (37%) in r²SCAN+rVV10, 0.18 (21%) in optB88-vdW and 0.27 (30%) in RPBE. These are too few for a pass.", "A lower arrangement may exist. A fragment that is no step's reactant has seldom had such a start.", "Of 161 random states and tops on covered faces, a search twice as long from another seed found one lower by over 0.1 eV for 29 (18%), by 1.12 eV at most, and only a higher one for 25. It found one for 1 of the 2 that had none.", "In 14 random cases with no spin in the narrower cells, VASP's r²SCAN+rVV10 gave the saddles' heights over their two ends within 0.008 eV of this program's on average (1.0% of their mean size), and 0.04 eV at worst."], "outcome": "The top is a saddle that was converged on DFT's forces, with a negative curvature along its mode. DFT relaxations from its two sides gave the structures before and after it. Those could stop at 0.05 eV/Å, so either may be a shelf and no true minimum.", "top_above_the_reactants_eV": {"covered": {"rev-vdW-DF2": 0.7, "r²SCAN+rVV10": 0.72, "optB88-vdW": 0.91, "RPBE": 0.9, "range": "0.21 eV, 26% of their mean size (0.21 eV without RPBE)"}, "clean": {"rev-vdW-DF2": 0.57, "r²SCAN+rVV10": 0.56, "optB88-vdW": 0.69, "RPBE": 0.85}}, "top_above_the_free_molecule_eV": {"covered": {"rev-vdW-DF2": -0.53, "r²SCAN+rVV10": -0.69, "optB88-vdW": -0.44, "RPBE": 0.93, "range": "1.62 eV, 250% of their mean size (0.25 eV without RPBE)", "signs": "differ, but only by RPBE's"}, "clean": {"rev-vdW-DF2": -0.86, "r²SCAN+rVV10": -1.09, "optB88-vdW": -0.79, "RPBE": 0.54}}, "rise_of_the_top_from_the_clean_face_eV": {"rev-vdW-DF2": 0.33, "r²SCAN+rVV10": 0.4, "optB88-vdW": 0.35, "RPBE": 0.38, "range": "0.07 eV, 19% of their mean size (0.07 eV without RPBE)", "signs": "agree"}, "rates": {"about": "By transition-state theory, at kT/h over the highest in free energy of the top and the two sides, with no tunnelling, diffusion or count of equivalent paths. Where two fragments meet, a constant is per site, and is to be multiplied by both coverages. The adsorbate's atoms vibrate harmonically on a rigid slab, with imaginary modes and those under 50 cm⁻¹ raised to that, which understates the entropy of what is loosely bound. They leave out the layer's own vibrations and the entropy of its arrangements. The products apart have no energy here, so no rise to them is counted.", "°C": [200, 300, 400], "forward": {"rev-vdW-DF2_zero_point_change_to_the_top_eV": -0.17, "rev-vdW-DF2_prefactor_over_the_top_at_300_°C_per_s": "2.4e+12", "log10_rate_constant_per_s": {"rev-vdW-DF2": [6.7, 7.7, 8.5], "r²SCAN+rVV10": [6.5, 7.6, 8.3], "optB88-vdW": [4.4, 5.8, 6.9], "RPBE": [4.6, 6.0, 7.0], "range": [2.3, 1.9, 1.6], "range_without_RPBE": [2.3, 1.9, 1.6]}}, "from_the_gas": {"about": "Of an ideal gas that is trapped at every collision, and then either leaves or takes this step, on 15 sites a nm². It assumes a free way to where the path begins, which may be a ready hole in the layer, so the real chance may be orders of magnitude lower.", "collisions_per_site_and_s_at_10_Pa": [9400.0, 8600.0, 7900.0], "log10_chance_per_collision_if_the_way_in_is_free": {"rev-vdW-DF2": [0.0, -0.1, -0.3], "r²SCAN+rVV10": [0.0, 0.0, 0.0], "optB88-vdW": [-0.1, -0.3, -0.7], "RPBE": [-13.6, -12.0, -10.8], "range": [13.6, 12.0, 10.8], "range_without_RPBE": [0.1, 0.3, 0.7]}}}, "in_rev-vdW-DF2": {"apart": {"(CH3)3CNH2*": "N to 1 Ru", "H*": "H to 3 Ru"}, "along_the_path": {"before": {"eV_against_the_top_on_the_structures_mesh": -0.63, "parting_C6–H7_Å": 1.11, "bonded": "N to 1 Ru"}, "top": {"eV_against_the_top_on_the_structures_mesh": 0.0, "parting_C6–H7_Å": 1.54, "bonded": "C to 1 Ru; H to 1 Ru; N to 1 Ru"}, "after": {"eV_against_the_top_on_the_structures_mesh": -0.75, "parting_C6–H7_Å": 2.84, "bonded": "C to 2 Ru; H to 3 Ru; H to 1 Ru; N to 1 Ru"}}, "at_the_top": {"bonds_to_the_slab_Å": {"C6–Ru(s)": [2.3], "H7–Ru(s)": [1.68], "N14–Ru(s)": [2.21]}, "own_bonds_Å": {"C1–C5": 1.54, "C5–C6": 1.53, "C5–C10": 1.53, "C5–N14": 1.5}, "bader_charge_e": -0.11, "bader_charges_e": {"C1": 0.01, "C5": 0.33, "C6": -0.16, "C10": 0.0, "N14": -0.97}, "work_function_eV": {"the_layer_alone": 3.68, "with_it": 3.24}, "wavenumbers_cm-1": "993i 62 79 92 124 192 214 238 280 328 348 391 412 506 560 569 734 749 889 897 924 971 997 1042 1070 1101 1166 1211 1293 1342 1360 1381 1400 1421 1438 1445 1551 1774 2842 2886 2922 2947 2961 2990 2999 3008 3253 3348", "to_the_nearest_spectators_Å": ["C10–H(l) 2.76", "H3–H(l) 3.15"], "structure_Å": "C1 0.00 0.00 3.93; H2 -0.66 -0.59 4.58; H3 0.92 -0.58 3.76; H4 0.26 0.93 4.46; C5 -0.70 0.31 2.59; C6 -1.02 -1.01 1.88; H7 -2.18 -0.66 0.93; H8 -1.75 -1.58 2.49; H9 -0.12 -1.64 1.82; C10 -1.94 1.15 2.85; H11 -2.68 0.57 3.43; H12 -1.70 2.07 3.42; H13 -2.43 1.47 1.91; N14 0.25 1.12 1.75; H15 0.30 2.09 2.11; H16 1.20 0.73 1.83; Ru(s) -1.23 -1.08 -0.41; Ru(s) 0.12 1.29 -0.45; H(l) -4.44 2.32 3.03; H(l) 3.49 -1.43 2.14"}}, "notes": ["Some of the clean face's values are from a cell of another width."], "doubts": ["The barrier to getting through the layer from the gas has no estimate here, and may be what limits this step."], "run_times": ["a search for a fragment's layers with the learned potential PET-MAD (260 atoms): 7,534 s on 16 vCPUs (AMD EPYC).", "anneals by molecular dynamics, and relaxations with a learned potential, and not DFT (140 atoms): 61 s on one shared H100.", "relaxations with a learned potential, and not DFT (140 atoms): 1 s on one shared H100.", "rev-vdW-DF2 relaxation of a slab in our DFT code, 5 runs (140 atoms): 224 to 499 s each on 16 vCPUs (AMD EPYC, Intel Xeon).", "rev-vdW-DF2 single point on a slab in our DFT code, with a search for lower electronic states, 3 runs (140 to 156 atoms): 154 to 1,228 s each on 16 vCPUs (AMD EPYC, Intel Xeon).", "a search for a fragment's poses with the learned potential PET-MAD (116 atoms): 797 s on 16 vCPUs (AMD EPYC).", "a search for a step's saddles with the learned potential PET-MAD, 2 runs (116 to 156 atoms): 795 to 1,384 s each on 16 vCPUs (Intel Xeon).", "a search for a fragment's poses among spectators with the learned potential PET-MAD (156 atoms): 935 s on 16 vCPUs (Intel Xeon).", "rev-vdW-DF2 search for a saddle and its ends in our DFT code, with the learned potential PET-MAD choosing the steps (156 atoms): 1,483 s on 16 vCPUs (AMD EPYC).", "r²SCAN+rVV10 single point on a slab in our DFT code, with a search for lower electronic states, 2 runs (140 to 156 atoms): 431 to 619 s each on 16 vCPUs (AMD EPYC).", "optB88-vdW single point on a slab in our DFT code, with a search for lower electronic states, 2 runs (140 to 156 atoms): 165 to 367 s each on 16 vCPUs (AMD EPYC, Intel Xeon).", "RPBE single point on a slab in our DFT code, with a search for lower electronic states, 2 runs (140 to 156 atoms): 106 to 122 s each on 16 vCPUs (AMD EPYC, Intel Xeon).", "rev-vdW-DF2 force constants of an adsorbate by finite differences in our DFT code, 3 runs (156 atoms): 1,060 to 1,678 s each on 16 vCPUs (AMD EPYC, Intel Xeon)."]}